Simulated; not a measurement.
{"formula": "Sc4Ta2C3S3", "space_group": "C2/c", "property": "orbital make-up of the electronic states", "method": {"name": "r²SCAN, with Löwdin's projections of the states", "program": "our DFT code", "known_error": "In our tests on 61 crystals, our DFT code and VASP agreed within 0.05 eV on a centre and 1 point on a share nine times in ten, but another choice of orbitals often changes a share by 10 to 60% of itself, and typically moves a centre by 0.1 eV, or by 0.3 for an early metal's d and 0.7 for a metal's p."}, "notes": ["Our DFT code projects the states on free atoms' orbitals, made orthogonal by Löwdin's method, and our own script averages over energy, so counts and shares are approximate.", "A shell's centre is the mean energy of the middle 80% of its filled states, over all its element's atoms, and its marks are the means around their 10% and 90% points. Its count includes its share of the bonds, so a formally empty shell has one too.", "Energies are from the Fermi level, and states are counted down to −17 eV. A shell may have gaps between its marks, so its centre is a mean and needn't be a level. Weight in a distant band can pull a mark far out, and the centre too.", "Densities of states are of both spins, and are converged to about 5%, except beside narrow peaks and in dips. Those at the Fermi level are averaged over about 0.1 eV, so beside a steep edge they take in its tail.", "The rest of the states lies in shells that aren't named, such as most elements' outer s, or in no orbital, as between the atoms. Most metals' empty p shells aren't projected on, so their neighbours' counts and shares take in part of that weight.", "The d shell of Sc is wide enough to take in part of the neighbours' states, so its weight in the filled states and at the Fermi level can be too high.", "These states are calculated without spin–orbit coupling, which would split Ta 5d."], "values": {"filled_shells": {"Sc 3d": {"electrons_per_atom": 1.8, "centre_eV": -3.33, "lower_mark_eV": null, "upper_mark_eV": -0.4}, "Ta 5d": {"electrons_per_atom": 3.8, "centre_eV": -3.77, "lower_mark_eV": null, "upper_mark_eV": -0.5}, "C 2p": {"electrons_per_atom": 3.4, "centre_eV": -3.26, "lower_mark_eV": -4.9, "upper_mark_eV": -2.2}, "S 3p": {"electrons_per_atom": 4.7, "centre_eV": -4.74, "lower_mark_eV": -6.5, "upper_mark_eV": -2.7}}, "states_at_the_fermi_level_per_eV_per_atom": 0.37, "mean_states_per_eV_per_atom_in_ranges_from_the_fermi_level": {"−1.5 to 0 eV": 0.23, "−0.3 to 0 eV": 0.41, "0 to 0.3 eV": 0.3, "0 to 1.5 eV": 0.28}, "shares_at_the_fermi_level_percent": {"Sc 3d": 44, "Ta 5d": 39, "C 2p": 7, "S 3p": 4, "the rest": 5}, "states_at_the_fermi_level_per_eV_per_atom_of_its_element": {"Sc 3d": 0.49, "Ta 5d": 0.88, "C 2p": 0.11, "S 3p": 0.067}}, "structure": {"cell": {"a": 10.067, "b": 5.832, "c": 12.268, "beta": 105.96}, "sites": [["Sc", "8f", 0.1182, 0.0749, 0.1047], ["Sc", "8f", 0.2108, 0.0886, 0.3951], ["Ta", "8f", 0.0565, 0.413, 0.9085], ["C", "4c", 0.25, 0.25, 0], ["C", "8f", 0.0791, 0.2628, 0.4998], ["S", "4e", 0, 0.903, 0.25], ["S", "8f", 0.1606, 0.4233, 0.2496]], "relaxed_in": "r²SCAN", "starting_structure": "a calculated one from the Open Quantum Materials Database"}, "ground_state": {"method": "r²SCAN", "program": "our DFT code", "energy_above_hull_meV_per_atom": 92, "magnetic_order": "none"}, "notes_on_the_results": {"notes": ["Part of Sc 3d lies far down, among the s bands, which pull its lower mark down to −9.4 eV, so that isn't given as a value.", "Part of Ta 5d lies far down, among the s bands, which pull its lower mark down to −9.4 eV, so that isn't given as a value.", "Within 1.5 eV of the Fermi level the density of states, per eV and atom and averaged over about 0.1 eV, is highest (0.48) at the upper end of that range. Within 1.5 eV of the Fermi level it is lowest (0.037) at the lower end of that range."]}, "run_times": {"this_property": ["Our DFT code, r²SCAN single point with density of states (24 atoms, 8×8×8 k-mesh, 14×14×14 k-mesh for the density of states): 18 min on 16 vCPUs (Intel Xeon)."]}}